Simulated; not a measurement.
{"formula": "CoSb3(PO4)6", "space_group": "P1", "property": "refractive index and optical absorption", "method": {"name": "r²SCAN+U by independent particles, moved to HSE06's gap, without excitons, local fields, phonons or spin–orbit coupling", "program": "dft", "known_error": "We have no test on magnets, and in our tests on 54 other crystals with direct gaps over 1.2 eV, it missed the refractive index measured below the gap by 3% on average."}, "notes": ["In a magnet one shift for all transitions is crude, and those within an ion's own shell, which colour many such crystals, are missing. If p, d or f levels of Sb form a band edge, spin–orbit coupling mixes them, which can brighten a weak or forbidden transition, though not one that parity forbids, and can shrink the spread between polarisations.", "The onsets share the error of HSE06's gap. In our tests on 44 magnetic insulators of 3d metals, HSE06 missed the measured gap, mostly an edge of absorption, by 0.7 eV on average, and was usually too wide.", "Coordinates of k are in the reciprocal axes of the conventional cell.", "The remaining notes are on the crystal's structure and ground state.", "In our tests on oxides, the gap in r²SCAN with a U missed measured ones by 0.5 eV on average, and was about as often too wide as too narrow.", "r²SCAN+U can choose the wrong magnetic order, or give one to a crystal that really has none.", "With a U, an order of the d orbitals can distort a crystal far more than it really does."], "caution": "The crystal's structure or ground state is in some doubt; see the notes after the results.", "values": {"refractive_index_at_long_wavelengths": 1.68, "electronic_permittivity": 2.82, "refractive_index_at_589_nm": 1.71, "refractive_index_at_589_nm_by_polarisation": {"at 36° from b": 1.69, "at 62° from c": 1.7, "at 30° from c": 1.73}, "birefringence_at_long_wavelengths": 0.031, "birefringence_at_589_nm": 0.041, "abbe_number": 31, "onset_of_direct_absorption_at_1_per_μm_eV": 3.53, "onset_above_band_gap_eV": 0.05, "onset_of_direct_absorption_at_10_per_μm_eV": 3.99, "direct_absorption_at_589_nm_per_μm": 0, "efficiency_of_an_ideal_solar_cell_0.5_μm_thick_by_direct_absorption_percent": 1.1}, "structure": {"cell": {"a": 8.265, "b": 8.278, "c": 8.822, "alpha": 62.26, "beta": 62.41, "gamma": 60.1}, "sites": [["Co", "1a", 0, 0, 0], ["Sb", "1a", 0.2821, 0.2871, 0.1467], ["Sb", "1a", 0.4911, 0.4931, 0.5239], ["Sb", "1a", 0.7901, 0.7913, 0.6279], ["P", "1a", 0.1003, 0.3912, 0.8227], ["P", "1a", 0.1744, 0.8962, 0.3225], ["P", "1a", 0.39, 0.6865, 0.8244], ["P", "1a", 0.6044, 0.1767, 0.3237], ["P", "1a", 0.6834, 0.1034, 0.8255], ["P", "1a", 0.8945, 0.6049, 0.3224], ["O", "1a", 0.014, 0.2609, 0.8416], ["O", "1a", 0.0294, 0.3946, 0.3133], ["O", "1a", 0.1266, 0.3526, 0.0006], ["O", "1a", 0.1456, 0.9428, 0.1495], ["O", "1a", 0.2594, 0.885, 0.8424], ["O", "1a", 0.2615, 0.0317, 0.3073], ["O", "1a", 0.3027, 0.3602, 0.6757], ["O", "1a", 0.3185, 0.6826, 0.3728], ["O", "1a", 0.3521, 0.5205, 0.0003], ["O", "1a", 0.36, 0.6647, 0.6743], ["O", "1a", 0.3951, 0.2624, 0.3115], ["O", "1a", 0.5176, 0.1308, 0.0005], ["O", "1a", 0.6089, 0.6504, 0.7783], ["O", "1a", 0.6135, 0.982, 0.481], ["O", "1a", 0.6231, 0.3218, 0.374], ["O", "1a", 0.6531, 0.9644, 0.7778], ["O", "1a", 0.6638, 0.3028, 0.6756], ["O", "1a", 0.6802, 0.6245, 0.3726], ["O", "1a", 0.7565, 0.1493, 0.1517], ["O", "1a", 0.8808, 0.0187, 0.8486], ["O", "1a", 0.923, 0.6176, 0.4785], ["O", "1a", 0.9442, 0.7533, 0.1486], ["O", "1a", 0.967, 0.6109, 0.7743], ["O", "1a", 0.979, 0.9266, 0.4774]], "relaxed_in": "r²SCAN+U (U = 2.3 eV on Co)", "starting_structure": "a calculated one from the Alexandria database"}, "ground_state": {"method": "r²SCAN+U", "program": "dft", "energy_above_hull_meV_per_atom": 0, "magnetic_order": "ferromagnetic", "kind_of_order_is_decided_in_this_method": false}, "notes_on_the_results": {"notes": ["Every transition is moved up by 1.40 eV, which makes the least direct gap 3.48 eV, as in HSE06. That is also its band gap.", "The transition across r²SCAN+U's least direct gap, at the zone-boundary point k = (0.5, 0.5, 0), is forbidden or nearly so: its Kane energy 2|p|²/m is under 0.01 eV. No transition at that point up to 3.0 eV higher has a mean Kane energy of 1 eV.", "Some polarisation reaches 1 per μm at 3.51 eV, and at 3.72 eV all of them do, a spread of 0.21 eV. The first polarisation lies at 33° from c and the last at 32° from a, 74° apart.", "Up to 10 eV, the mean ε₂, smoothed by 0.1 eV, has peaks of 0.77 at 4.1 eV, 1.3 at 6.4 eV and 1.3 at 7.7 eV.", "The remaining notes are on the crystal's structure and ground state.", "The crystal's structure is within 0.1 Å of space group R3.", "The crystal's relaxation began in space group R3 with 34 atoms in the primitive cell, and didn't keep that symmetry.", "The magnetic order is undecided, since the lowest states are too close to rank with confidence. The spins lie 8.3 Å or more apart and hardly couple, so they would be paramagnetic at all but the lowest temperatures."]}, "run_times": {"this_property": ["HSE06 single point with band energies (34 atoms, 3×3×3 k-mesh, bands at 9 k-points, spin-polarised): 2.3 min on 32 vCPUs (AMD EPYC).", "r²SCAN+U single point with independent-particle optics (34 atoms, 108 k-points, 222 bands, k·p interpolation between the k-points, spin-polarised): 4.7 min on 16 vCPUs (AMD EPYC).", "r²SCAN+U single point with independent-particle optics (34 atoms, 108 k-points, 1 k-point for the optics, 53 empty bands, spin-polarised): 8.2 min on 16 vCPUs (Intel Xeon).", "Together these used 4.7 vCPU-hours."]}}